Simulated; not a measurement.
{"material": "amorphous Ge₂₄Se₇₆", "family": "infrared chalcogenide glasses", "design": {"base": "Se", "second": "Ge", "second_percent": 24, "third": null, "third_percent": 0, "fourth": null, "fourth_percent": 0}, "nominal_atomic_percent": {"Ge": 24.0, "Se": 76.0}, "method": "One cell of this glass, which learned potentials quenched from the melt and DFT then relaxed. One cell's values scatter about the glass's. The melts were cooled under a load, which was chosen to bring six trial glasses near their measured densities. So fast a quench leaves more disorder than a real glass has, and the composition may really crystallise or unmix. VASP then calculated the cells in r²SCAN+rVV10 at one k-point, without spin. A cell counts as relaxed if no force is over 0.15 eV/Å. A learned potential proposes how the ions follow a strain or a field, and directions in which it slides are pinned. That can leave one cell's modulus a fifth too high. The moduli are Voigt's averages, an upper bound. Neighbours are counted within 0.4 Å of the sum of their covalent radii but not across four-membered rings, and their means are over the atoms. The mean bond length averages each kind of bond's median. The formation energy is from the elements' crystals and molecules, whose runs had their own cutoff and k-meshes, with no correction. The electrons' responses are plain r²SCAN's. The spectrum is of independent electrons on a finer mesh, with the empty bands raised by HSE06's shift. Tauc's line is fitted where α is 100,000 to 400,000 per cm. The index is at 1550 nm, from that spectrum alone. The index leaves out the defects' absorption, below the Tauc gap or under 0.25 eV in r²SCAN. A nearly gapless cell's index can be a fifth from the others'.", "check_against_measurements": {"summary": "Against measurements on chalcogenide films and glasses, this method's mean error, and its root-mean-square error in a change, were: density 3% low and 4% (32 cases, and 1 with no value); Young's modulus 14% low and 20% (32 cases); index 7% high and 11% (18 cases); dielectric constant κ 4% high and 24% (8 cases, and 2 with no value); Tauc gap 22% low and 29% (27 cases). Over amorphous materials of all sorts, they were 1% high and 2% for 50 bond lengths, and 1% high and 13% for 53 coordination numbers. Between like materials the Tauc gap did no better than predicting no change. There were too few cases to judge dielectric constant κ. No formation energy or thermal conductivity was compared.", "properties": {"density": {"bar": "met", "least_change_taken_as_resolved": "10%"}, "Young's modulus": {"bar": "missed, with an error in a change of 20%, against a bar of 13% and 44% for predicting no change", "least_change_taken_as_resolved": "22%"}, "refractive index": {"bar": "missed, with an error in a change of 11%, against a bar of 3.5% and 22% for predicting no change", "least_change_taken_as_resolved": "13%"}, "mean bond length": {"bar": "missed, with an error in a change of 2.7% among films, against a bar of 2% and 22% for predicting no change", "least_change_taken_as_resolved": "4%"}, "mean coordination number": {"bar": "missed, with an error in a change of 13% (15% among films), against a bar of 10% and 69% for predicting no change", "least_change_taken_as_resolved": "17%"}}, "failed": {"Tauc gap, between like materials": "an error in a change of 29%, against a bar of 9% and 24% for predicting no change"}}, "atoms_in_the_cell": {"Ge": 24, "Se": 76}, "density_g_per_cm3": 4.264, "youngs_modulus_gpa": 12.937, "mean_coordination": 2.48, "mean_bond_length_angstrom": 2.378, "formation_energy_ev_per_atom": -0.14, "static_dielectric_constant": 7.703, "refractive_index": 2.478, "tauc_gap_ev": 1.869, "bulk_modulus_gpa": 11.331, "shear_modulus_gpa": 4.939, "electronic_dielectric_constant": 6.07, "hse06_gap_between_levels_at_gamma_ev": 2.079, "failures": [], "structure_from_the_learned_potential": {"cubic_cell_side_angstrom": 14.477, "positions_angstrom": {"Ge": [[8.299, 13.188, 8.509], [10.514, 5.379, 7.08], [2.402, 9.904, 2.534], [11.328, 13.809, 6.8], [2.001, 8.204, 5.667], [12.338, 0.598, 3.648], [6.241, 5.202, 9.728], [1.575, 7.67, 9.081], [14.476, 13.03, 8.125], [8.472, 7.326, 9.418], [7.274, 10.666, 9.974], [5.73, 13.382, 5.837], [6.909, 5.196, 0.454], [9.213, 0.376, 1.418], [13.654, 6.549, 6.827], [0.525, 2.759, 2.01], [3.717, 0.756, 12.212], [1.574, 13.035, 11.628], [8.516, 7.445, 1.656], [13.547, 4.997, 0.56], [6.149, 13.158, 2.224], [0.425, 6.717, 12.145], [2.644, 0.378, 6.381], [5.472, 3.236, 12.523]], "Se": [[0.167, 12.538, 13.503], [12.275, 7.344, 5.051], [3.895, 12.887, 12.177], [11.786, 12.753, 3.681], [2.672, 9.547, 0.215], [1.205, 4.637, 11.34], [3.702, 14.268, 8.44], [7.83, 7.156, 13.901], [13.866, 10.432, 12.948], [13.68, 0.617, 9.036], [8.098, 10.947, 7.734], [7.41, 12.134, 0.497], [2.733, 12.188, 3.247], [8.269, 8.449, 4.761], [5.418, 3.434, 8.26], [7.573, 3.38, 13.572], [12.14, 11.061, 11.477], [1.135, 1.957, 8.741], [8.115, 3.327, 5.396], [14.452, 2.987, 14.174], [8.834, 3.793, 7.594], [0.536, 6.815, 0.033], [11.286, 5.39, 14.434], [4.373, 0.543, 4.78], [1.586, 5.273, 9.051], [12.644, 4.745, 7.959], [8.522, 5.235, 10.555], [4.996, 10.039, 10.473], [2.806, 2.827, 2.765], [3.969, 2.229, 14.039], [1.298, 5.937, 5.898], [9.866, 13.142, 5.036], [4.512, 5.621, 0.616], [10.677, 11.84, 13.083], [7.441, 0.187, 6.882], [12.424, 1.257, 5.933], [3.632, 8.42, 3.976], [1.053, 13.144, 6.0], [1.121, 11.656, 9.732], [1.913, 8.377, 11.294], [9.447, 12.485, 1.671], [6.882, 8.646, 2.858], [8.776, 9.114, 10.98], [10.108, 7.657, 7.742], [3.517, 5.063, 2.673], [12.678, 7.208, 11.395], [6.654, 5.103, 5.02], [4.744, 4.569, 6.361], [11.779, 5.199, 12.143], [5.514, 1.568, 10.846], [10.784, 1.895, 2.396], [7.439, 12.927, 10.695], [3.155, 8.742, 7.671], [6.299, 7.201, 8.476], [3.872, 13.102, 1.439], [5.53, 8.866, 12.469], [9.398, 0.746, 13.51], [0.111, 9.609, 5.156], [10.336, 14.34, 8.886], [4.981, 10.121, 14.31], [13.937, 8.438, 8.265], [6.507, 11.862, 4.201], [12.575, 11.836, 7.371], [8.4, 5.142, 2.302], [0.129, 9.267, 2.817], [0.047, 0.531, 2.71], [4.493, 12.255, 7.523], [10.67, 8.388, 2.028], [11.417, 14.106, 13.301], [4.817, 5.34, 11.645], [7.054, 0.898, 2.329], [9.993, 9.751, 3.872], [10.842, 5.471, 4.744], [13.753, 4.58, 2.882], [1.419, 0.931, 11.634], [1.503, 2.448, 6.467]]}}, "structure_relaxed_by_dft": {"cubic_cell_side_angstrom": 14.448, "positions_angstrom": {"Ge": [[8.249, 13.129, 8.49], [10.484, 5.325, 7.066], [2.367, 9.825, 2.464], [11.274, 13.823, 6.776], [2.006, 8.173, 5.62], [12.276, 0.637, 3.613], [6.253, 5.113, 9.753], [1.618, 7.677, 9.032], [14.415, 13.038, 8.109], [8.462, 7.264, 9.399], [7.242, 10.598, 9.954], [5.687, 13.378, 5.831], [6.948, 5.23, 0.485], [9.144, 0.374, 1.386], [13.642, 6.494, 6.808], [0.561, 2.803, 2.027], [3.787, 0.726, 12.169], [1.585, 13.025, 11.573], [8.538, 7.501, 1.649], [13.554, 5.085, 0.603], [6.098, 13.091, 2.226], [0.424, 6.751, 12.09], [2.594, 0.413, 6.337], [5.533, 3.223, 12.579]], "Se": [[0.191, 12.554, 13.45], [12.262, 7.228, 5.001], [3.928, 12.829, 12.087], [11.755, 12.755, 3.664], [2.682, 9.603, 0.132], [1.236, 4.669, 11.337], [3.626, 14.334, 8.419], [7.927, 7.133, 13.847], [13.839, 10.431, 12.934], [13.622, 0.652, 9.023], [7.994, 10.894, 7.688], [7.384, 12.082, 0.493], [2.655, 12.101, 3.213], [8.255, 8.447, 4.766], [5.356, 3.354, 8.316], [7.624, 3.361, 13.655], [12.08, 10.978, 11.463], [1.068, 2.053, 8.67], [8.034, 3.281, 5.397], [0.026, 3.091, 14.155], [8.812, 3.729, 7.581], [0.55, 6.907, 0.015], [11.284, 5.44, 0.005], [4.357, 0.588, 4.756], [1.61, 5.283, 9.027], [12.626, 4.708, 7.967], [8.552, 5.192, 10.571], [4.975, 9.943, 10.436], [2.845, 2.883, 2.808], [3.979, 2.183, 14.027], [1.356, 5.883, 5.941], [9.82, 13.135, 5.01], [4.526, 5.602, 0.561], [10.589, 11.693, 13.086], [7.424, 0.197, 6.877], [12.326, 1.325, 5.901], [3.647, 8.375, 3.927], [0.994, 13.147, 5.972], [1.098, 11.639, 9.685], [1.931, 8.401, 11.241], [9.422, 12.457, 1.668], [6.884, 8.696, 2.842], [8.802, 9.086, 10.927], [10.091, 7.614, 7.722], [3.482, 5.133, 2.629], [12.634, 7.182, 11.358], [6.544, 5.018, 5.029], [4.668, 4.56, 6.465], [11.814, 5.16, 12.174], [5.666, 1.541, 10.909], [10.737, 1.911, 2.322], [7.441, 12.847, 10.704], [3.173, 8.784, 7.601], [6.286, 7.085, 8.452], [3.809, 13.024, 1.42], [5.542, 8.781, 12.431], [9.33, 0.718, 13.439], [0.104, 9.551, 5.066], [10.285, 14.289, 8.884], [5.015, 10.093, 14.259], [13.939, 8.42, 8.209], [6.43, 11.807, 4.218], [12.518, 11.843, 7.343], [8.378, 5.225, 2.386], [0.117, 9.119, 2.74], [0.077, 0.593, 2.779], [4.412, 12.302, 7.526], [10.692, 8.406, 2.074], [11.31, 13.975, 13.282], [4.866, 5.323, 11.707], [6.975, 0.875, 2.342], [9.974, 9.771, 3.914], [10.842, 5.334, 4.74], [13.862, 4.663, 2.929], [1.498, 0.959, 11.57], [1.431, 2.479, 6.391]]}}, "run_times": ["melt and quench on a learned NEP in LAMMPS, and an anneal on PET-MAD-S 1.6, 6 runs (100 atoms): 842 to 1,371 s each on 4 vCPUs (AMD EPYC).", "r²SCAN+rVV10 relaxation in VASP, 6 runs (100 atoms): 357 to 792 s each on 16 vCPUs (AMD EPYC, Intel Xeon).", "r²SCAN response to a field in VASP, 4 runs (100 atoms): 1,113 to 3,768 s each on 16 vCPUs (AMD EPYC, Intel Xeon).", "r²SCAN+rVV10 force constants in VASP, 4 runs (100 atoms): 443 to 735 s each on 16 vCPUs (AMD EPYC, Intel Xeon).", "r²SCAN+rVV10 elastic constants in VASP, 6 runs (100 atoms): 684 to 1,395 s each on 16 vCPUs (AMD EPYC, Intel Xeon).", "HSE06 levels in VASP, 4 runs (100 atoms): 178 to 234 s each on 16 vCPUs (AMD EPYC, Intel Xeon).", "r²SCAN optical spectrum in VASP, 4 runs (100 atoms): 435 to 684 s each on 16 vCPUs (AMD EPYC, Intel Xeon)."]}